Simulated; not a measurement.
{"formula": "Ag8Au3", "space_group": "C2/m", "property": "optical response and colour of a metal", "method": {"name": "r²SCAN", "program": "dft", "known_error": "In our tests on 21 metals, its reflectance near 633 nm missed the measured one by 4 percentage points in the median, but by 19 to 28 in copper, TiN and AuAl₂, and in an earlier test by 38 in VN."}, "notes": ["The spectrum is that of independent particles, without local fields or spin–orbit coupling. The free electrons' damping isn't calculated, but taken as 0.1 eV. The transitions between bands are smeared by 0.1 eV, and their lifetimes, which would smooth peaks and dips, are left out.", "A reflectance is a flat surface's at normal incidence, and the colour is that of its mirror reflection in daylight. They and ε are means over polarisations. The film is free-standing and has that mean ε, and the sunlight is AM1.5G. The sphere is far smaller than the wavelength, and a value for a range is a mean over photon energy. The dip is the lowest clear local minimum from 390 to 750 nm, and its place is only rough.", "r²SCAN puts the filled d bands of Ag and Au too high, so any transitions from them begin too low, in a true metal by some tenths of an eV.", "The lowest plasmon is taken as the first energy at which ε₁ rises through zero with an ε₂ under 2, or under 5 if that zero is sharp."], "structure": {"cell": {"a": 9.186, "b": 4.111, "c": 10.48, "beta": 105.44}, "sites": [["Ag", "4i", 0.1816, 0, 0.2727], ["Ag", "4i", 0.2724, 0, 0.9086], ["Ag", "4i", 0.3638, 0, 0.5455], ["Ag", "4i", 0.4544, 0, 0.1815], ["Au", "2a", 0, 0, 0], ["Au", "4i", 0.0916, 0, 0.6366]], "relaxed_in": "r²SCAN", "starting_structure": "a calculated one from the Alexandria database"}, "values": {"unscreened_plasma_energy_of_free_electrons_eV": 7.92, "least_unscreened_plasma_energy_over_polarisations_eV": 7.71, "polarisation_of_plasmon_and_onset": "none, as they are those of the mean ε", "lowest_plasmon_eV": null, "interband_onset_eV": null, "reflectance_percent": {"450 nm": 74, "550 nm": 93, "633 nm": 94, "650 nm": 95}, "permittivity_at_633_nm": {"ε1": -17, "ε2": 2.2}, "dip_in_reflectance": {"wavelength_nm": 410, "reflectance_percent": 29}, "interband_ε2": {"0.5 eV": 77, "0.75 eV": 29, "1 eV": 11, "1.25 eV": 5.1, "1.5 eV": 2.9, "2 eV": 1.2, "3 eV": 2.9, "5 eV": 4.3}, "plasmonic_quality_−ε1/ε2_at_633_nm": 7.8, "colour_CIELAB": {"L*": 97, "a*": -7, "b*": 16, "C*": 18}, "sunlight_absorbed_by_an_opaque_piece_percent": 12, "daylight_through_a_10_nm_film_percent": 60, "width_of_hyperbolic_range_eV": 0.0, "absorption_of_a_small_sphere_in_water_um2_per_um3": {"400 to 700 nm": 47, "700 to 1350 nm": 0.69}, "mean_interband_ε2_from_800_to_2500_nm": 19}, "ground_state": {"method": "r²SCAN", "program": "dft", "energy_above_hull_meV_per_atom": 1, "magnetic_order": "none"}, "notes_on_the_results": {"notes": ["The free electrons' plasma energy is 7.92 eV (8.1 at 48° from c, 7.9 at 33° from a and 7.7 along b). The mean ε₁ first rises through zero at 3.25 eV, but with an ε₂ of 4.5 that is too damped to count as a plasmon. With such a loss a zero counts only if its width is under a fifth of its energy, and this one's width is more than that energy. The mean ε has no plasmon up to 22 eV.", "Up to 8 eV, the mean ε₂ of the transitions between bands has a local peak of 5.9 at 3.7 eV. It is already over 1 at 0.3 eV, the lowest energy that is looked at, so no onset is given. But it falls under 1 higher up. Counting only energies below 5 eV, it stays there longest from 2.16 eV, and that stretch ends at 2.77 eV.", "Between 0.5 and 5 eV, a small sphere of it in water absorbs with its most prominent peak at 2.73 eV, where its cross-section for each volume is 253 μm² per μm³ and ε is −3.6 + 1.1i. The sphere's plasmon needs ε₁ near −3.5 and a small ε₂.", "From 3.42 eV to 3.64 eV, ε₁ is negative for one polarisation and positive for another, and that is the widest of several such stretches. But to count as hyperbolic it has to be larger in size than ε₂ in both, and no such range is 0.05 eV wide. Within that stretch it comes nearest at 3.52 eV, where ε is −0.41 + 5.9i at 31° from c and 0.41 + 5.8i at 16° from a."]}, "run_times": {"this_property": ["r²SCAN single point with independent-particle optics (11 atoms, 405 k-points, 164 bands, k·p interpolation between the k-points): 64 s on 16 vCPUs (AMD EPYC)."]}}